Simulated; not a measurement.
{"formula": "Cu2HgO4", "space_group": "I4_1/a", "property": "point defect", "of": {"defect": "interstitial O"}, "method": {"name": "r²SCAN supercell at one k-point, searched from several starting structures in PBEsol, corrected for its size, and set against HSE06's band edges", "program": "VASP 6.6.1, with our DFT code for the band edges and the permittivity, and pydefect 0.10.1 for the correction"}, "notes": ["Charges from 0 to −2 were calculated, in a supercell of 84 atoms whose images lie 10.2 Å apart. There, at one mean-value k-point, away from Γ, VASP relaxed eight defect structures with PBEsol, and then, with r²SCAN, the best at each charge that the defect held. A relaxation stops, often at its first step in the second functional, once it is predicted to gain under 4 meV more in the first or 8 meV in the second, and that gain is counted. One that runs out of steps may have up to 50 meV left. The size correction (after Kumagai and Oba) uses a static permittivity of 14.0 to 18.8 by axis, from our DFT code's perturbation theory with r²SCAN. That functional gives this crystal a direct gap of only 0.51 eV, so the permittivity is a rough one, from a coarse k-mesh that avoids the points of high symmetry.", "Only its likeliest places were calculated, so a lower one may have been missed. Only the nearest neighbours are listed, so longer bonds may be left out."], "caution": "The crystal's structure or ground state is in some doubt; see the notes after the results.", "structure": {"origin_choice": 2, "cell": {"a": 5.762, "c": 9.348}, "sites": [["Cu", "8c", 0, 0, 0], ["Hg", "4b", 0, 0.25, 0.625], ["O", "16f", 0.1367, 0.0211, 0.824]], "relaxed_in": "r²SCAN", "starting_structure": "a calculated one, made by putting other elements into a structure from the Materials Project or the Crystallography Open Database and relaxing it with the learned potential PET-OMat"}, "values": {"host_band_gap_eV": 1.61, "stable_charges": [0], "further_charges_may_be_stable": true, "transition_levels": [], "formation_energy_with_fermi_level_at_valence_band_top_eV": {"0": 1.89}, "formation_energy_with_fermi_level_in_mid_gap_eV": 1.89, "growth_for_these_energies": {"chemical_potentials_from_elements_at_0_K_eV": {"O": -0.03}, "in_equilibrium_with": ["solid Cu₃O₄ (structure by analogy)", "solid HgO from the Materials Project"]}}, "ground_state": {"method": "r²SCAN", "program": "our DFT code", "energy_above_hull_meV_per_atom": 0, "magnetic_order": "none"}, "notes_on_the_results": {"notes": ["Aligned by the mean electrostatic potential, HSE06's valence-band top lies 0.87 eV below r²SCAN's, and its conduction-band bottom 0.34 eV above r²SCAN's, whose gap is 0.39 eV with the supercell's settings. These values leave out spin–orbit coupling, which narrows the ground state's gap by 0.02 eV. Unless it is said below, a deep level stays put while those edges move, so its depth changes by that edge's shift.", "The defect is neutral at every Fermi level, with no level in the gap.", "At a charge of 0, it has 1 O at 1.40 Å.", "By these energies the crystal can't form from O₂ at 1000 K and 1 bar (−1.10 eV for O), so the growth that needs the least of that gas is taken, whether or not it is the best. From its element at 0 K, whatever else that would form, it costs 0.03 eV less.", "No run was made at a positive charge, since the search stops where PBEsol shows no level of the defect's own for more holes, so such a state isn't ruled out.", "The remaining notes are on the crystal's structure and ground state.", "Learned potentials relaxed some other structures of this formula and put them higher, and DFT didn't calculate them, so one may still be lower.", "In r²SCAN, a gap as narrow as this crystal's is often half the real one, or less."], "on_the_method": {"known_error": "This sort of defect wasn't checked systematically, but donors' levels deeper than 0.1 eV were 0.4 eV from measured ones on average, and anion vacancies' 0.6 eV; formation energies were 0.5 eV off for Schottky and Frenkel pairs, nearly all in halides, and a like calculation of neutral oxygen vacancies was 0.8 eV off."}}, "run_times": {"this_property": ["Our DFT code, r²SCAN single point (14 atoms, 4×4×4 k-mesh): 6 s on 4 vCPUs (Intel Xeon).", "Our DFT code, HSE06 single point with band energies (14 atoms, 5×5×5 k-mesh, bands at 1 k-point): 1.8 min on 16 vCPUs (Intel Xeon).", "Our DFT code, r²SCAN single point with band energies (14 atoms, 5×5×5 k-mesh, bands at 4 k-points): 6 s on 4 vCPUs (Intel Xeon).", "Our DFT code, r²SCAN DFPT permittivity and Born charges with their ground state (14 atoms, 4×4×4 k-mesh): 4.7 min on 16 vCPUs (Intel Xeon).", "Our DFT code, r²SCAN DFPT Γ-point phonons with their ground state (14 atoms, 4×4×4 k-mesh): 16 min on 16 vCPUs (Intel Xeon).", "pydefect, finite-size charge corrections, 3 runs: 2 s each on 4 vCPUs, summing to 6 s.", "Its runs, timed or not, include those on the perfect crystal, and any on an element, but not those behind its hull of competing phases."]}}